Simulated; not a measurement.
{"formula": "Cu2SiS3", "space_group": "Cc", "property": "band gap", "method": {"name": "HSE06, without phonons or spin–orbit coupling, but for the values that name the coupling", "program": "dft", "known_error": "In our tests on 80 compounds of Cu or Ag, HSE06 missed the measured gap by 0.35 eV on average, and was usually too narrow."}, "values": {"band_gap_eV": 2.46, "gap_type": "direct", "valence_top_at": "Γ", "conduction_bottom_at": "Γ", "least_direct_gap_eV": 2.46, "band_gap_with_spin_orbit_eV": 2.45}, "measured": ["Measured: band gap 2.56 eV (powder)."], "structure": {"cell": {"a": 6.308, "b": 11.102, "c": 6.288, "beta": 108.31}, "sites": [["Cu", "4a", 0, 0.0875, 0], ["Cu", "4a", 0.0003, 0.2551, 0.4978], ["Si", "4a", 0.0216, 0.4152, 0.0203], ["S", "4a", 0.3716, 0.4158, 0.117], ["S", "4a", 0.3824, 0.2387, 0.6178], ["S", "4a", 0.3868, 0.0757, 0.1448]], "relaxed_in": "r²SCAN", "starting_structure": "a calculated one from the Materials Project"}, "ground_state": {"method": "r²SCAN", "program": "dft", "energy_above_hull_meV_per_atom": 6, "band_gap_eV": 1.62, "magnetic_order": "none"}, "notes_on_the_results": {"notes": ["The gap with spin–orbit coupling is HSE06's, less the 0.01 eV that the coupling takes from the gap in r²SCAN on this structure."]}, "run_times": {"this_property": ["HSE06 single point with band energies (12 atoms, 45 k-points, bands at 4 k-points): 66 s on 16 vCPUs (AMD EPYC).", "r²SCAN+SOC single point with band energies (12 atoms, 45 k-points, with a search for the band edges): 7.3 min on 16 vCPUs (Intel Xeon).", "Together these used 2.2 vCPU-hours.", "Of these, the runs added for a study of the band edges with spin–orbit coupling used 2.0 vCPU-hours."]}}